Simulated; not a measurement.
{"material": "amorphous Hf₀.₈Zr₀.₂O₂ on monolayer MoTe₂", "family": "amorphous insulators on monolayer channels", "design": {"channel": "MoTe2", "host": "Hf", "guest": "Zr", "share": 0.2, "nitrogen": 0}, "what": "one periodic stack of amorphous Hf₀.₈Zr₀.₂O₂ and monolayer MoTe₂, with two interfaces", "formula": "Hf36Mo12Zr9H8O94Te24", "method": "A stack is periodic, with one perfect trigonal prismatic sheet of 12 formula units between the two faces of a film of the insulator. The film was melted and quenched alone by the learned potential PET-MAD, with every mass set to 25 u, and four hydrogens on each face, which extra anions balance (two H₂O in an oxide). Restraints kept it within 21 Å, the anions apart, and each hydrogen on an anion near its face. That potential, with D3's dispersion, laid the sheet on the film and set the stack's height. Then r²SCAN+rVV10 relaxed its atoms for up to about eight steps at Γ, and r²SCAN at one other k-point lined up the sheet and the film's middle by the potentials at their atoms. The insulator's edges are medians over 6 cells of the glass alone, which PET-MAD quenched and r²SCAN relaxed. They are from PBE0 with 1/ε∞ of exact exchange, in one snapshot of PET-MAD's zero-point and 300 K vibrations. The sheet is cut from the 2H crystal, as r²SCAN+rVV10 relaxes that. Its edges are the free sheet's in HSE06, each moved as spin–orbit coupling moves r²SCAN's. The code is our DFT code, but for the crystal, the spin–orbit shifts and the glass's ε∞, which are VASP's.", "check_against_measurements": {"summary": "This method failed its check, against 20 barriers for holes by photoemission on MoS₂ and WS₂ of one or more layers. A change of insulator was 1.31 eV off (root mean square), where 0.5 was allowed and predicting no change gives 1.28. The values were 1.0 eV off, and the worst, one each of TiO₂ and ZnO, 2.5 eV. Three changes of channel on silica were 0.95 eV off, against 0.57. Six conduction edges by internal photoemission were from 0.4 eV too low to 1.4 eV too high. These figures are from before hydrogen was tethered to the anions in the melt. The channel's gap, which the barrier for electrons subtracts, is unchecked, as are the density, the permittivity and the bonds.", "properties": {}}, "caveats": ["The barriers rest on the dipoles of the film's faces, which the potential and the assumed amount of hydrogen set, and the standard errors leave that out. The potential feels no long-range field, and nothing keeps a film unpolarised. So a stack's barriers are for the film's middle, between faces whose own can differ by 2 eV. An insulator that is grown on a sheet may meet it quite differently, and its screening of the sheet's gap isn't included.", "A stack has a gap if r²SCAN gives it over 0.3 eV at its one k-point. The others are averaged in, and the mean is unsound if they are the majority.", "By our own rule, a cell is partly crystallised if its cations' strongest Bragg peak is over half a perfect crystal's. Glassy ones have 0.15 to 0.4 of it, and some lie between.", "The hybrid's gaps of these glasses can miss those of real films by about 2 eV either way. Silica's is 9.9 eV against a measured 8.9 (Afanas'ev and Stesmans, 2000).", "The quick quench leaves defects in some films, such as molecules of water, or silicon with under four anions."], "this_stack": {"electron_barrier_ev": 1.732, "hole_barrier_ev": 2.961, "r2scan_gap_at_one_k_point_ev": 1.52}, "mean_of_all_stacks": {"electron_barrier_ev": 1.819, "hole_barrier_ev": 2.875, "percent_with_a_gap": 100.0}, "partly_crystallised": false, "strongest_bragg_peak_of_the_cations": 0.25, "closest_pair_across_without_hydrogen": {"atoms": "Te–O", "angstrom": 3.18}, "hydrogens_on_no_anion": 0, "quench_ps": 13.8, "structure_from_learned_potential": {"lattice_angstrom": [[12.271, 0.0, 0.0], [-6.135, 10.627, 0.0], [0.0, 0.0, 25.313]], "sites_fractional": [["Mo", 0.1618, 0.6549, 0.0751], ["Te", 0.8279, 0.3211, 0.0037], ["Te", 0.8293, 0.3207, 0.1456], ["Mo", 0.3277, 0.9875, 0.075], ["Te", 0.9945, 0.6538, 0.0043], ["Te", 0.9943, 0.6539, 0.1458], ["Mo", 0.1587, 0.1523, 0.074], ["Te", 0.8274, 0.8206, 0.0046], ["Te", 0.8284, 0.8202, 0.1467], ["Mo", 0.328, 0.4899, 0.0741], ["Te", 0.9923, 0.1527, 0.0035], ["Te", 0.9949, 0.1555, 0.1457], ["Mo", 0.4944, 0.8207, 0.0766], ["Te", 0.1613, 0.4889, 0.0033], ["Te", 0.1607, 0.4875, 0.1456], ["Mo", 0.4951, 0.3208, 0.0744], ["Te", 0.161, 0.9864, 0.0035], ["Te", 0.1603, 0.9881, 0.146], ["Mo", 0.6612, 0.654, 0.0755], ["Te", 0.3275, 0.3209, 0.0037], ["Te", 0.3243, 0.3212, 0.143], ["Mo", 0.8284, 0.9874, 0.0759], ["Te", 0.4959, 0.6563, 0.0044], ["Te", 0.494, 0.653, 0.1467], ["Mo", 0.6626, 0.1541, 0.0749], ["Te", 0.3294, 0.8212, 0.0045], ["Te", 0.3271, 0.8216, 0.1466], ["Mo", 0.8277, 0.4867, 0.0751], ["Te", 0.4949, 0.1534, 0.0039], ["Te", 0.4962, 0.1542, 0.145], ["Mo", 0.9945, 0.821, 0.075], ["Te", 0.6617, 0.4879, 0.0042], ["Te", 0.6614, 0.4866, 0.1462], ["Mo", 0.9948, 0.3212, 0.0742], ["Te", 0.6605, 0.9841, 0.0055], ["Te", 0.6629, 0.989, 0.147], ["Zr", 0.0561, 0.5766, 0.3869], ["O", 0.4603, 0.5988, 0.3127], ["O", 0.335, 0.8892, 0.3536], ["Hf", 0.8753, 0.012, 0.6295], ["Hf", 0.7596, 0.0212, 0.3123], ["O", 0.8497, 0.0266, 0.8086], ["O", 0.0775, 0.784, 0.7643], ["O", 0.1824, 0.3938, 0.6121], ["O", 0.7695, 0.2738, 0.6917], ["Hf", 0.4038, 0.1844, 0.6487], ["O", 0.2179, 0.1443, 0.5206], ["O", 0.9384, 0.1317, 0.5694], ["O", 0.9273, 0.4155, 0.3538], ["Hf", 0.0127, 0.0123, 0.2827], ["O", 0.7678, 0.5071, 0.5776], ["Zr", 0.9304, 0.9665, 0.4074], ["Hf", 0.7241, 0.6528, 0.583], ["O", 0.0942, 0.0343, 0.7656], ["O", 0.7317, 0.6873, 0.3059], ["Hf", 0.9035, 0.4629, 0.5399], ["Hf", 0.5969, 0.3486, 0.545], ["O", 0.0493, 0.7081, 0.3371], ["O", 0.2608, 0.9838, 0.6338], ["O", 0.16, 0.1643, 0.2559], ["Hf", 0.5069, 0.5252, 0.4817], ["O", 0.9071, 0.6054, 0.4166], ["O", 0.5778, 0.7931, 0.5239], ["O", 0.9755, 0.8733, 0.338], ["O", 0.1536, 0.3521, 0.3322], ["O", 0.5598, 0.6457, 0.6325], ["O", 0.1796, 0.7556, 0.4296], ["Zr", 0.3167, 0.2108, 0.2995], ["Hf", 0.9215, 0.693, 0.7184], ["O", 0.5075, 0.3629, 0.4691], ["O", 0.3166, 0.0358, 0.4235], ["O", 0.6967, 0.3111, 0.2558], ["Hf", 0.2308, 0.9928, 0.7613], ["O", 0.5667, 0.5499, 0.4003], ["Zr", 0.7199, 0.2319, 0.4641], ["O", 0.1111, 0.2902, 0.5143], ["Hf", 0.7459, 0.2885, 0.3256], ["O", 0.7746, 0.6907, 0.7611], ["O", 0.5775, 0.3424, 0.6436], ["O", 0.0782, 0.4424, 0.6892], ["O", 0.3798, 0.3546, 0.3504], ["O", 0.8479, 0.9811, 0.2555], ["Hf", 0.4773, 0.0591, 0.375], ["O", 0.5864, 0.7549, 0.7452], ["O", 0.5469, 0.4832, 0.5634], ["Hf", 0.575, 0.0814, 0.5672], ["O", 0.7994, 0.7464, 0.4061], ["O", 0.8131, 0.2641, 0.8062], ["O", 0.3145, 0.2778, 0.617], ["O", 0.9483, 0.4771, 0.6158], ["Hf", 0.716, 0.0609, 0.8274], ["O", 0.5026, 0.8674, 0.6768], ["Hf", 0.1417, 0.1994, 0.578], ["O", 0.8339, 0.9631, 0.475], ["O", 0.5119, 0.0839, 0.6469], ["O", 0.9956, 0.6395, 0.5075], ["O", 0.3256, 0.7072, 0.7968], ["Hf", 0.6613, 0.081, 0.6843], ["O", 0.2031, 0.031, 0.3251], ["O", 0.3409, 0.4491, 0.6925], ["Hf", 0.1525, 0.5561, 0.623], ["O", 0.743, 0.9165, 0.3798], ["O", 0.8761, 0.513, 0.7153], ["O", 0.0222, 0.1563, 0.4291], ["O", 0.7176, 0.4645, 0.3449], ["O", 0.741, 0.831, 0.6135], ["Zr", 0.937, 0.3752, 0.7463], ["O", 0.8604, 0.2135, 0.3086], ["O", 0.5154, 0.743, 0.4147], ["O", 0.0305, 0.2637, 0.7546], ["O", 0.8719, 0.9, 0.7001], ["O", 0.5995, 0.8428, 0.2996], ["Hf", 0.9599, 0.0686, 0.7471], ["O", 0.5155, 0.9518, 0.4281], ["Hf", 0.2079, 0.4679, 0.4911], ["O", 0.7059, 0.2739, 0.5797], ["O", 0.0874, 0.4338, 0.4259], ["O", 0.2936, 0.0112, 0.833], ["O", 0.9075, 0.7683, 0.5532], ["O", 0.641, 0.2525, 0.3967], ["Hf", 0.3895, 0.4844, 0.6156], ["Zr", 0.4895, 0.836, 0.7678], ["Hf", 0.1597, 0.889, 0.3763], ["O", 0.0178, 0.7755, 0.6565], ["Zr", 0.1802, 0.6896, 0.7612], ["Zr", 0.5533, 0.376, 0.3836], ["O", 0.0322, 0.8835, 0.4384], ["O", 0.3625, 0.494, 0.5327], ["Hf", 0.3265, 0.0816, 0.5007], ["Hf", 0.6987, 0.7438, 0.6954], ["O", 0.4427, 0.1712, 0.5671], ["O", 0.113, 0.5323, 0.5397], ["Hf", 0.1591, 0.3363, 0.6926], ["O", 0.7017, 0.6421, 0.4992], ["O", 0.2103, 0.9059, 0.5251], ["O", 0.2155, 0.6831, 0.6847], ["O", 0.4575, 0.2845, 0.246], ["O", 0.7417, 0.4, 0.4899], ["Hf", 0.9917, 0.2727, 0.3716], ["O", 0.8232, 0.0763, 0.693], ["O", 0.0399, 0.0051, 0.5975], ["Hf", 0.6446, 0.9038, 0.462], ["O", 0.3533, 0.6428, 0.6094], ["Hf", 0.5372, 0.802, 0.6005], ["O", 0.6241, 0.0838, 0.3264], ["Hf", 0.8871, 0.715, 0.4736], ["O", 0.8947, 0.3127, 0.5051], ["Hf", 0.1857, 0.7265, 0.515], ["Hf", 0.3111, 0.4811, 0.3602], ["O", 0.4619, 0.2015, 0.3405], ["Hf", 0.0877, 0.8752, 0.5938], ["O", 0.304, 0.6787, 0.4799], ["O", 0.438, 0.8954, 0.5757], ["Hf", 0.3607, 0.7699, 0.4087], ["Hf", 0.7656, 0.4153, 0.6507], ["O", 0.5384, 0.1481, 0.4932], ["O", 0.2531, 0.6193, 0.3633], ["O", 0.6787, 0.0118, 0.6092], ["O", 0.9595, 0.0855, 0.3403], ["Zr", 0.334, 0.8672, 0.6516], ["O", 0.7303, 0.1428, 0.8973], ["O", 0.348, 0.1461, 0.7219], ["O", 0.8262, 0.1812, 0.4182], ["O", 0.6981, 0.0697, 0.5061], ["O", 0.7612, 0.6265, 0.663], ["O", 0.322, 0.8928, 0.7336], ["O", 0.5721, 0.8934, 0.8376], ["O", 0.0419, 0.5231, 0.788], ["Hf", 0.9223, 0.163, 0.4928], ["O", 0.0603, 0.1603, 0.6645], ["Hf", 0.8554, 0.6649, 0.348], ["O", 0.6137, 0.0381, 0.759], ["O", 0.3367, 0.4753, 0.4366], ["O", 0.183, 0.7401, 0.5949], ["Hf", 0.6309, 0.7185, 0.3572], ["H", 0.466, 0.6218, 0.2761], ["H", 0.456, 0.3348, 0.2172], ["H", 0.6169, 0.3096, 0.2508], ["H", 0.5178, 0.8315, 0.2921], ["H", 0.6576, 0.1148, 0.9194], ["H", 0.8262, 0.3025, 0.8406], ["H", 0.2672, 0.04, 0.8629], ["H", 0.7792, 0.7368, 0.7926]]}, "structure_after_r2scan": {"lattice_angstrom": [[12.271, 0.0, 0.0], [-6.135, 10.627, 0.0], [0.0, 0.0, 25.313]], "sites_fractional": [["Mo", 0.1309, 0.6223, 0.0759], ["Te", 0.8003, 0.2922, 0.0053], ["Te", 0.8014, 0.2895, 0.146], ["Mo", 0.2981, 0.9566, 0.0757], ["Te", 0.9656, 0.6229, 0.0044], ["Te", 0.9657, 0.6235, 0.1475], ["Mo", 0.129, 0.1206, 0.0745], ["Te", 0.7987, 0.7893, 0.0052], ["Te", 0.7999, 0.7898, 0.1468], ["Mo", 0.2989, 0.4604, 0.0747], ["Te", 0.9636, 0.122, 0.0035], ["Te", 0.9659, 0.1238, 0.1463], ["Mo", 0.4659, 0.7889, 0.0769], ["Te", 0.1323, 0.4583, 0.0034], ["Te", 0.1322, 0.4567, 0.1468], ["Mo", 0.4668, 0.2895, 0.0752], ["Te", 0.132, 0.9552, 0.0039], ["Te", 0.1306, 0.9568, 0.1469], ["Mo", 0.6309, 0.6227, 0.076], ["Te", 0.2986, 0.2904, 0.0045], ["Te", 0.2953, 0.2904, 0.1433], ["Mo", 0.7986, 0.9569, 0.076], ["Te", 0.4668, 0.6253, 0.0042], ["Te", 0.4649, 0.622, 0.1477], ["Mo", 0.6332, 0.1219, 0.0753], ["Te", 0.2993, 0.7892, 0.0055], ["Te", 0.2978, 0.7898, 0.147], ["Mo", 0.7998, 0.4582, 0.0762], ["Te", 0.4663, 0.1222, 0.0044], ["Te", 0.4669, 0.122, 0.146], ["Mo", 0.9665, 0.7892, 0.0755], ["Te", 0.6329, 0.4573, 0.0047], ["Te", 0.6327, 0.4572, 0.1466], ["Mo", 0.9683, 0.2906, 0.0747], ["Te", 0.6302, 0.9528, 0.0054], ["Te", 0.633, 0.9571, 0.1477], ["Zr", 0.067, 0.5791, 0.3825], ["O", 0.4653, 0.5936, 0.311], ["O", 0.3527, 0.8969, 0.3646], ["Hf", 0.8723, 0.0298, 0.6307], ["Hf", 0.7454, 0.0215, 0.3204], ["O", 0.8521, 0.0348, 0.8079], ["O", 0.091, 0.8195, 0.7631], ["O", 0.1902, 0.4008, 0.6141], ["O", 0.7917, 0.3182, 0.6934], ["Hf", 0.4237, 0.2026, 0.6426], ["O", 0.1976, 0.1017, 0.5364], ["O", 0.9417, 0.1495, 0.5713], ["O", 0.9339, 0.4186, 0.3517], ["Hf", 0.9881, 0.0094, 0.2787], ["O", 0.7843, 0.5282, 0.5764], ["Zr", 0.9381, 0.9697, 0.4054], ["Hf", 0.7363, 0.6817, 0.5786], ["O", 0.1105, 0.0584, 0.762], ["O", 0.7328, 0.6864, 0.3059], ["Hf", 0.9103, 0.4667, 0.5405], ["Hf", 0.614, 0.3795, 0.5441], ["O", 0.0603, 0.7155, 0.3351], ["O", 0.2812, 0.0086, 0.6232], ["O", 0.1539, 0.1537, 0.2648], ["Hf", 0.5159, 0.5532, 0.4789], ["O", 0.9206, 0.611, 0.4129], ["O", 0.5991, 0.78, 0.5306], ["O", 0.9713, 0.8814, 0.333], ["O", 0.1536, 0.3506, 0.3311], ["O", 0.5615, 0.6555, 0.6386], ["O", 0.1891, 0.7481, 0.4286], ["Zr", 0.3167, 0.1965, 0.304], ["Hf", 0.9462, 0.7581, 0.713], ["O", 0.5186, 0.3819, 0.4722], ["O", 0.3131, 0.0445, 0.4251], ["O", 0.6897, 0.3067, 0.2571], ["Hf", 0.2502, 0.02, 0.7596], ["O", 0.5727, 0.5505, 0.3993], ["Zr", 0.732, 0.242, 0.4689], ["O", 0.1248, 0.2859, 0.5144], ["Hf", 0.7442, 0.2933, 0.3271], ["O", 0.7693, 0.6911, 0.7576], ["O", 0.602, 0.3611, 0.6368], ["O", 0.0946, 0.4598, 0.6922], ["O", 0.3829, 0.3505, 0.3516], ["O", 0.8183, 0.977, 0.2592], ["Hf", 0.4894, 0.0684, 0.3923], ["O", 0.5963, 0.7883, 0.7441], ["O", 0.5618, 0.5121, 0.565], ["Hf", 0.5837, 0.0871, 0.564], ["O", 0.8073, 0.7474, 0.4045], ["O", 0.8193, 0.2718, 0.805], ["O", 0.3282, 0.2889, 0.6111], ["O", 0.9551, 0.4898, 0.6176], ["Hf", 0.7152, 0.069, 0.8225], ["O", 0.489, 0.8659, 0.6727], ["Hf", 0.1413, 0.2037, 0.5834], ["O", 0.8496, 0.9688, 0.4769], ["O", 0.5284, 0.1037, 0.6428], ["O", 0.0015, 0.6419, 0.5072], ["O", 0.3178, 0.7232, 0.79], ["Hf", 0.6857, 0.1291, 0.6829], ["O", 0.2243, 0.0148, 0.3225], ["O", 0.3558, 0.4515, 0.6915], ["Hf", 0.1604, 0.5657, 0.6232], ["O", 0.7448, 0.9143, 0.3851], ["O", 0.917, 0.581, 0.7129], ["O", 0.0319, 0.1599, 0.4273], ["O", 0.7233, 0.4689, 0.3452], ["O", 0.742, 0.846, 0.618], ["Zr", 0.9534, 0.3858, 0.7494], ["O", 0.854, 0.2125, 0.3107], ["O", 0.5296, 0.7224, 0.4284], ["O", 0.043, 0.2791, 0.7574], ["O", 0.8802, 0.9078, 0.7031], ["O", 0.5778, 0.8375, 0.3182], ["Hf", 0.9673, 0.083, 0.7486], ["O", 0.5306, 0.9346, 0.4302], ["Hf", 0.2108, 0.4652, 0.4903], ["O", 0.7143, 0.2755, 0.561], ["O", 0.0946, 0.4368, 0.4246], ["O", 0.3201, 0.0481, 0.8295], ["O", 0.9206, 0.7887, 0.5483], ["O", 0.6595, 0.2691, 0.4017], ["Hf", 0.3995, 0.4938, 0.6139], ["Zr", 0.4816, 0.8571, 0.7615], ["Hf", 0.1781, 0.8905, 0.3774], ["O", 0.0485, 0.8194, 0.6506], ["Zr", 0.1673, 0.699, 0.7577], ["Zr", 0.5618, 0.3807, 0.3868], ["O", 0.0398, 0.8846, 0.4351], ["O", 0.3673, 0.4987, 0.5313], ["Hf", 0.3324, 0.0838, 0.5015], ["Hf", 0.6965, 0.7531, 0.6974], ["O", 0.4677, 0.1924, 0.5587], ["O", 0.1177, 0.5316, 0.5404], ["Hf", 0.1735, 0.3513, 0.6947], ["O", 0.7151, 0.6462, 0.4965], ["O", 0.2235, 0.9048, 0.5203], ["O", 0.2154, 0.6972, 0.6829], ["O", 0.4486, 0.2713, 0.2483], ["O", 0.7568, 0.4189, 0.4877], ["Hf", 0.9921, 0.2749, 0.3698], ["O", 0.8352, 0.1014, 0.6964], ["O", 0.0221, 0.0103, 0.6029], ["Hf", 0.6582, 0.8981, 0.4676], ["O", 0.3576, 0.6452, 0.6088], ["Hf", 0.5368, 0.8053, 0.604], ["O", 0.624, 0.0916, 0.3358], ["Hf", 0.8969, 0.7157, 0.4704], ["O", 0.9114, 0.322, 0.5041], ["Hf", 0.191, 0.7241, 0.5131], ["Hf", 0.3133, 0.4738, 0.3586], ["O", 0.4715, 0.2032, 0.349], ["Hf", 0.102, 0.9124, 0.5838], ["O", 0.3122, 0.6756, 0.4813], ["O", 0.4496, 0.9013, 0.5726], ["Hf", 0.3744, 0.7651, 0.4101], ["Hf", 0.7965, 0.4769, 0.6546], ["O", 0.528, 0.1205, 0.479], ["O", 0.2682, 0.6206, 0.362], ["O", 0.691, 0.0348, 0.6131], ["O", 0.9503, 0.0857, 0.3401], ["Zr", 0.333, 0.8775, 0.6475], ["O", 0.7323, 0.1522, 0.891], ["O", 0.3641, 0.1656, 0.715], ["O", 0.8352, 0.1865, 0.422], ["O", 0.7053, 0.0675, 0.5076], ["O", 0.7791, 0.6509, 0.6575], ["O", 0.3277, 0.9131, 0.7287], ["O", 0.5598, 0.911, 0.8322], ["O", 0.0467, 0.5339, 0.7912], ["Hf", 0.9336, 0.1675, 0.4918], ["O", 0.0687, 0.1775, 0.6655], ["Hf", 0.8659, 0.6724, 0.3455], ["O", 0.6182, 0.0591, 0.7524], ["O", 0.3383, 0.473, 0.4354], ["O", 0.1962, 0.7445, 0.5924], ["Hf", 0.6357, 0.717, 0.3586], ["H", 0.4915, 0.5546, 0.2845], ["H", 0.4303, 0.3032, 0.2167], ["H", 0.6085, 0.3013, 0.2509], ["H", 0.5196, 0.8008, 0.2894], ["H", 0.6752, 0.103, 0.9186], ["H", 0.8231, 0.2975, 0.8417], ["H", 0.308, 0.0745, 0.8636], ["H", 0.7584, 0.7126, 0.7931]]}, "definitions": "The barrier for holes is the channel's valence edge less the insulator's, and that for electrons is the insulator's conduction edge less the channel's. By our own rule, the glass's valence edge passes over one filled level for every 20 anions, which in oxides usually puts it 0.2 to 0.7 eV under the highest, and with nitrogen can put it further. Its conduction edge passes over up to as many empty levels that are spread over fewer than ten atoms.", "run_times": ["r²SCAN and HSE06 on the channel in our DFT code, 2 runs (3 to 12 atoms): 17 to 235 s each on 16 vCPUs (AMD EPYC, Intel Xeon).", "melt, quench and vibrations of the glass with PET-MAD, 6 runs (105 atoms): 1,433 to 2,146 s each on 4 vCPUs (AMD EPYC).", "r²SCAN relaxation of the glass in our DFT code, 6 runs (105 atoms): 159 to 619 s each on 16 vCPUs (AMD EPYC, Intel Xeon).", "levels of the glass in our DFT code, once with HSE06 and twice with dielectric-dependent PBE0, 6 runs (105 atoms): 418 to 557 s each on 16 vCPUs (AMD EPYC).", "melt and quench of the film with PET-MAD, 16 runs (147 atoms): 833 to 2,819 s each on 4 vCPUs (AMD EPYC, Intel Xeon).", "relaxation of the sheet on the film with PET-MAD and D3, 16 runs (183 atoms): 457 to 833 s each on 4 vCPUs (AMD EPYC).", "r²SCAN+rVV10 relaxation of the stack in our DFT code, 16 runs (183 atoms): 135 to 378 s each on 16 vCPUs (AMD EPYC, Intel Xeon)."]}